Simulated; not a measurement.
{"formula": "Pd8GeAs2", "space_group": "C2/m", "property": "electric field gradients and quadrupole couplings", "method": {"name": "r²SCAN", "program": "dft", "known_error": "In our tests on 74 crystals, 83 quadrupole couplings of various elements lay typically 10% from the measured ones, and within 25% four times in five, though small ones can be far off."}, "notes": ["The gradients are for atoms at rest. Vzz is the tensor's principal value of largest size. A coupling is the size of eQVzz/h, for the isotope's tabulated quadrupole moment Q (Stone, IAEA, INDC(NDS)-0833, 2021). A site's number counts its element's sites in the structure's order."], "caution": "Some of these results are doubtful; see the notes after them.", "structure": {"cell": {"a": 14.473, "b": 4.105, "c": 6.092, "beta": 111.61}, "sites": [["Pd", "4i", 0.0895, 0, 0.4525], ["Pd", "4i", 0.1726, 0, 0.9615], ["Pd", "4i", 0.3063, 0, 0.6988], ["Pd", "4i", 0.4689, 0, 0.1994], ["Ge", "2a", 0, 0, 0], ["As", "4i", 0.3238, 0, 0.3173]], "relaxed_in": "r²SCAN", "starting_structure": "a calculated one from the Alexandria database"}, "values": {"sites": {"Pd1": {"Vzz_1e21_V_per_m2": null}, "Pd2": {"Vzz_1e21_V_per_m2": null}, "Pd3": {"Vzz_1e21_V_per_m2": null}, "Pd4": {"Vzz_1e21_V_per_m2": null}, "Ge": {"Vzz_1e21_V_per_m2": 6.4, "asymmetry": 0.45, "isotope": "73Ge", "quadrupole_coupling_size_MHz": 30.3, "highest_NQR_line_MHz": 4.97}, "As": {"Vzz_1e21_V_per_m2": 3.23, "asymmetry": 0.82, "Vzz_axis": "along b", "isotope": "75As", "quadrupole_coupling_size_MHz": 24.3, "highest_NQR_line_MHz": 13.5}}}, "ground_state": {"method": "r²SCAN", "program": "dft", "energy_above_hull_meV_per_atom": 12, "magnetic_order": "none"}, "notes_on_the_results": {"notes": ["In 10²¹ V/m², Vzz comes out as −4.68 (asymmetry 0.32) at Pd1, +1.44 (asymmetry 0.78) at Pd2, −2.29 (asymmetry 1.00) at Pd3 and +5.07 (asymmetry 0.48) at Pd4. That isn't given as a value, since it's what is left of large parts that cancel, on which our codes have disagreed.", "By Löwdin's projections, As's p orbital along the axis of Vzz holds 1.15 electrons, and the two across it 1.16 each on average. These counts move charge from anions to cations, so they compare only between sites with like neighbours, and to about 0.03 electron. In our tests an imbalance of under 0.2 electron followed the gradient poorly.", "At Ge, a coarser mesh of k-points may change the gradient by up to a quarter, or by 0.04 × 10²¹ V/m² where it is small.", "Where the asymmetry is near 1, Vzz's sign and axis say little."]}, "run_times": {"this_property": ["r²SCAN single point with electric field gradients, 2 runs (11 atoms): 16 s (512 k-points) and 28 s (1,296 k-points) on 16 vCPUs (AMD EPYC).", "r²SCAN single point (11 atoms, 512 k-points): 27 s on 16 vCPUs (AMD EPYC).", "Together these used 19 vCPU-minutes."]}}